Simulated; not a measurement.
{"formula": "CaCu2F11", "space_group": "I4/mcm", "property": "band gap", "method": {"name": "HSE06, without phonons or spin–orbit coupling", "program": "dft", "known_error": "In our tests on 44 magnetic insulators of 3d metals, HSE06 missed the measured gap, mostly an edge of absorption, by 0.7 eV on average, and was usually too wide."}, "notes": ["Coordinates of k are in the reciprocal axes of the conventional cell.", "The remaining notes are on the crystal's structure and ground state.", "DFT overbinds the F₃⁻ ion. In our test of the free ion, F⁻ and F₂ bind by 1.03 eV in CCSD(T), but by 1.76 in r²SCAN and 1.24 in HSE06. So a crystal that holds it can seem more stable than it is, by about that difference for each ion. In our tests on three salts of Br₃⁻ and I₃⁻, which are measured from the solid halogens, r²SCAN and HSE06 differed by under 0.1 eV, against 0.6 to 0.7 for those of F₃⁻.", "r²SCAN can choose the wrong magnetic order, or give one to a crystal that really has none."], "structure": {"cell": {"a": 8.766, "c": 9.86}, "sites": [["Ca", "4a", 0, 0, 0.25], ["Cu", "8h", 0.2009, 0.7009, 0], ["F", "4d", 0, 0.5, 0], ["F", "8h", 0.3546, 0.8546, 0], ["F", "32m", 0.0939, 0.2072, 0.3744]], "relaxed_in": "r²SCAN", "starting_structure": "a calculated one from the Alexandria database"}, "values": {"band_gap_eV": 2.46, "gap_type": "indirect, but nearly direct", "valence_top_at": "zone-boundary point k = (0, 0, 1)", "conduction_bottom_at": "zone-boundary point k = (0.5, 0.5, 0)", "least_direct_gap_eV": 2.48, "least_direct_gap_at": "zone-boundary point k = (0, 0, 1)", "sizes_of_the_largest_moments_within_atomic_spheres_μB": {"F": 0.5, "Cu": 0.29}}, "ground_state": {"method": "r²SCAN", "program": "dft", "energy_above_hull_meV_per_atom": 132, "band_gap_eV": 0.95, "magnetic_order": "antiferromagnetic"}, "run_times": {"this_property": ["HSE06 single point with band energies (28 atoms, 3×3×3 k-mesh, bands at 6 k-points, spin-polarised): 67 s on 16 vCPUs (AMD EPYC)."]}}